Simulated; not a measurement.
{"formula": "Mg14CoMnO16", "space_group": "P4/mmm", "property": "band gap", "method": {"name": "HSE06, without phonons or spin–orbit coupling", "program": "dft", "known_error": "In our tests on 44 magnetic insulators of 3d metals, HSE06 missed the measured gap, mostly an edge of absorption, by 0.7 eV on average, and was usually too wide."}, "notes": ["Excitations within a partly filled d shell can absorb light far below this gap.", "The remaining notes are on the crystal's structure and ground state.", "r²SCAN+U can choose the wrong magnetic order, or give one to a crystal that really has none."], "caution": "The crystal's structure or ground state is in some doubt; see the notes after the results.", "structure": {"cell": {"a": 8.454, "c": 4.227}, "sites": [["Mg", "2e", 0, 0.5, 0.5], ["Mg", "4k", 0.2488, 0.2488, 0.5], ["Mg", "4l", 0.2497, 0, 0], ["Mg", "4n", 0.2477, 0.5, 0], ["Co", "1b", 0, 0, 0.5], ["Mn", "1d", 0.5, 0.5, 0.5], ["O", "1a", 0, 0, 0], ["O", "1c", 0.5, 0.5, 0], ["O", "2f", 0, 0.5, 0], ["O", "4j", 0.2499, 0.2499, 0], ["O", "4m", 0.2519, 0, 0.5], ["O", "4o", 0.2428, 0.5, 0.5]], "relaxed_in": "r²SCAN+U (U = 2.3 eV on Co and 1.7 eV on Mn)", "starting_structure": "a calculated one from the Materials Project"}, "values": {"band_gap_eV": 3.61, "gap_type": null, "least_direct_gap_eV": null, "sizes_of_the_largest_moments_within_atomic_spheres_μB": {"Mn": 4.15, "Co": 2.61}}, "ground_state": {"method": "r²SCAN+U", "program": "dft", "energy_above_hull_meV_per_atom": 9, "band_gap_eV": 2.32, "magnetic_order": "antiferromagnetic"}, "notes_on_the_results": {"notes": ["Whether the gap is direct is left open, since the calculated cell, of 64 atoms, is nearly 32 copies of a smaller one, whose bands it folds together.", "The remaining notes are on the crystal's structure and ground state.", "The lowest calculated mixture of competing phases rests on the fitted energy of Co, with which that metal's compounds are usually off by 0.1 eV for each of its atoms, and seldom by over 0.3. Alloys and other metal-rich compounds of Co are left out in r²SCAN+U, and one of them might lower the mixture."]}, "run_times": {"this_property": ["HSE06 single point with band energies (64 atoms, 12 k-points, bands at 4 k-points, spin-polarised): 2.3 min on 32 vCPUs (AMD EPYC)."]}}